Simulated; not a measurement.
{"formula": "HfCoSb", "space_group": "F-43m", "property": "the elastic constants, and the bulk, shear and Young's moduli", "method": {"name": "small strains, starting from the crystal as relaxed in optB88-vdW", "program": "VASP 6.6.1", "run_in": "optB88-vdW", "as_run": ["VASP strained the relaxed crystal, in optB88-vdW."], "in_general": "The cell is strained slightly along each independent direction, its atoms are relaxed, and the elastic constants are read from the stresses, in the ground state's own method and magnetic order. The moduli are Hill's means for a dense polycrystal at 0 K. They say how a perfect crystal gives at first, and nothing of when it yields or breaks. Our DFT code, VASP or ABINIT gives the forces and stresses, and our own scripts fit the constants to them. Outside our DFT code they also relax the atoms, and they correct VASP's stress for its cutoff."}, "notes": ["VASP strained the relaxed crystal, in optB88-vdW."], "structure": {"cell": {"a": 6.059}, "sites": [["Hf", "4a", 0, 0, 0], ["Co", "4c", 0.25, 0.25, 0.25], ["Sb", "4b", 0.5, 0.5, 0.5]], "relaxed_in": "optB88-vdW", "starting_structure": "a calculated one from the Open Quantum Materials Database"}, "values": {"bulk_modulus_in_GPa": 143, "shear_modulus_in_GPa": 80, "Young's_modulus_in_GPa": 203}, "notes_on_the_results": {"notes": ["Elastic constants in GPa (atoms relaxed under strains of about 1%): C₁₁ = 272, C₁₂ = 78.3, C₄₄ = 70.8.", "A polycrystal, by Hill's mean: bulk modulus 143 GPa, shear modulus 80.3 GPa, Young's modulus 203 GPa, Poisson's ratio 0.26."]}, "run_times": {"this_calculation": ["The learned potential PET-OMat, finite-difference Hessian to precondition DFT's relaxation, 2 runs (3 atoms): 11 to 12 s each on 4 vCPUs (AMD EPYC).", "VASP, optB88-vdW relaxation in a fixed cell for the elastic constants, 2 runs (3 atoms, 7×7×7 k-mesh, 2 steps): 97 s to 2.8 min each on 16 vCPUs (AMD EPYC).", "Together these used 72 vCPU-minutes."]}}